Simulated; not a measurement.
{"formula": "BaSe", "space_group": "Fm-3m", "property": "infrared spectrum", "method": {"name": "r²SCAN+rVV10, from the harmonic vibrations at Γ and the Born charges, with the response to a field in r²SCAN", "program": "dft", "known_error": "In our tests of r²SCAN on 200 measured infrared and Raman lines of 41 crystals, half of the frequencies were within 1.6% and nine in ten within 7%, soft ones worst, but no intensity was compared with a measurement."}, "notes": ["By symmetry, the optical modes are T1u, seen in infrared spectra alone.", "The lines are at their harmonic, transverse frequencies. Stability away from Γ wasn't calculated. Intensities are areas, averaged over directions and for a mole of the formula as it's written. A relative one has the largest as 100. Only the main shares of the kinetic energy are given.", "The remaining notes are on the crystal's structure and ground state.", "The gap in r²SCAN+rVV10 is typically 20 to 30% too narrow, by our tests."], "structure": {"cell": {"a": 6.608}, "sites": [["Ba", "4a", 0, 0, 0], ["Se", "4b", 0.5, 0.5, 0.5]], "relaxed_in": "r²SCAN+rVV10", "starting_structure": "a measured one from the Crystallography Open Database"}, "values": {"infrared_active_lines": 1, "strongest_line_cm-1": 111, "its_intensity_km_per_mol": 376, "total_intensity_km_per_mol": 376, "highest_polar_longitudinal_frequency_cm-1": 175, "lines": [{"frequency_cm-1": 111, "symmetry": "T1u", "relative_intensity": 100, "raman_active": false, "kinetic_energy": "Se 63%, Ba 37%"}]}, "measured": ["The measured highest infrared-active phonon that isn't an LO mode is 100 cm⁻¹, by infrared reflection, on a single crystal (quoted by Rakesh Roshan et al., arXiv:2110.13857, 2021).", "A measured frequency includes anharmonicity, which a harmonic one leaves out, and a mode that the measurement doesn't see can lie higher.", "Measured: zone-centre LO phonon 156 cm⁻¹."], "ground_state": {"method": "r²SCAN+rVV10", "program": "dft", "energy_above_hull_meV_per_atom": 0, "magnetic_order": "none"}, "notes_on_the_results": {"notes": ["The Born charges, as means over directions and each element's atoms, are 2.54 for Ba and −2.54 for Se. A flat surface's strongest phonon polariton, at which the permittivity is −1, lies at 166 cm⁻¹."]}, "run_times": {"this_property": ["r²SCAN+rVV10 finite-difference Γ-point phonons with their ground state (2 atoms, 6×6×6 k-mesh): 14 s on 4 vCPUs (Intel Xeon).", "r²SCAN DFPT permittivity and Born charges with their ground state (2 atoms, 6×6×6 k-mesh, 6×6×6 k-mesh for the field's response in a reduced basis): 19 s on 4 vCPUs (Intel Xeon).", "Together these used 2.2 vCPU-minutes."]}}